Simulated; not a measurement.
{"formula": "C14H20CaO2", "space_group": "Fdd2", "property": "band gap under pressure", "method": {"name": "r²SCAN+rVV10, from cells of slightly less and more volume with the shape and atoms relaxed, at 0 K", "program": "dft", "known_error": "In our tests of r²SCAN on nine mostly stiff crystals without moments, the gap's dE/d ln V was on average 1.0 eV from the measured one and its dE/dP 7 meV per GPa, though a soft crystal's error per GPa can be many times that."}, "notes": ["Its molecules, chains or layers are only weakly bound to one another, so the modulus, and any slope per GPa, is rough.", "The remaining notes are on the crystal's structure and ground state.", "In a crystal of molecules, the gap in r²SCAN+rVV10 was typically 35 to 45% narrower than by G₀W₀ in our tests."], "caution": "Some of these results are doubtful; see the notes after them.", "structure": {"cell": {"a": 13.443, "b": 21.622, "c": 8.993}, "sites": [["Ca", "8a", 0, 0, 0.0067], ["H", "16b", 0.0112, 0.2666, 0.1728], ["H", "16b", 0.0635, 0.3166, 0.437], ["H", "16b", 0.0368, 0.0528, 0.5545], ["H", "16b", 0.0666, 0.3392, 0.0051], ["H", "16b", 0.0854, 0.3757, 0.6792], ["H", "16b", 0.0744, 0.1497, 0.1684], ["H", "16b", 0.0882, 0.1428, 0.7039], ["H", "16b", 0.1149, 0.499, 0.1481], ["H", "16b", 0.0903, 0.4796, 0.8426], ["H", "16b", 0.1119, 0.1271, 0.8959], ["C", "16b", 0.0425, 0.0226, 0.6521], ["C", "16b", 0.0509, 0.2438, 0.2617], ["C", "16b", 0.0787, 0.27, 0.3999], ["C", "16b", 0.0837, 0.1819, 0.2593], ["C", "16b", 0.1182, 0.4193, 0.6459], ["C", "16b", 0.1098, 0.1074, 0.7843], ["C", "16b", 0.1214, 0.4738, 0.7326], ["O", "16b", 0.0374, 0.0589, 0.7848]], "relaxed_in": "r²SCAN+rVV10", "starting_structure": "a measured one from the Crystallography Open Database"}, "values": {"gap_slope_with_pressure_meV_per_GPa": -59.7, "gap_slope_with_log_volume_eV": 0.7, "least_direct_gap_slope_with_log_volume_eV": 0.55, "hydrostatic_bulk_modulus_GPa": 11.7}, "ground_state": {"method": "r²SCAN+rVV10", "program": "dft", "energy_above_hull_meV_per_atom": 217, "band_gap_eV": 4.19, "magnetic_order": "none"}, "notes_on_the_results": {"notes": ["With 2% less and more volume (steps of 0.02 in ln V), and the shape and atoms relaxed, the pressure changes by +0.26 and −0.21 GPa, which is a bulk modulus of 11.7 GPa. Each 1% of volume changes a by 0.16%, b by 0.54% and c by 0.29%.", "The r²SCAN+rVV10 gap changes by −14 meV when squeezed and by +14 meV when stretched, so dE/d ln V is 0.70 eV and dE/dP is −59.7 meV per GPa.", "The least direct gap changes by −11 meV when squeezed and by +11 meV when stretched, so its dE/d ln V is 0.55 eV and its dE/dP is −47.1 meV per GPa.", "Its elastic constants didn't settle whether the structure is mechanically stable, and these results are for it with its symmetry kept.", "A slope of under 1 eV in the volume is within the method's error, so even its sign is unsure.", "The remaining notes are on the crystal's structure and ground state.", "Its volume ends 7% smaller than in the measured structure from which it began. The calculation leaves out thermal and zero-point expansion."]}, "run_times": {"this_property": ["r²SCAN+rVV10 relaxation in a fixed cell, 6 runs (74 atoms, 63 k-points): from 35 s (1 step) to 2.4 min (7 steps) on 16 vCPUs (Intel Xeon), summing to 7.9 min.", "r²SCAN+rVV10 single point with band energies, 3 runs (74 atoms, 16 k-points): from 35 s (bands at 20 k-points) to 48 s (bands at 37 k-points) on 16 vCPUs (Intel Xeon), summing to 2.2 min.", "Together these used 2.7 vCPU-hours."]}}